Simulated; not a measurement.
{"step": "B2* → 2 B*", "face": "tetragonal WSi₂(112)", "about": "Part of a survey of atoms and small clusters of C, B, Si and P, some with N or O, which a precursor or co-reactant might leave in the thermal atomic layer deposition of WSi2 on itself. The slab was cut from the crystal at rev-vdW-DF2's lattice (a = 3.226, c = 7.858 Å), and is 8.4 Å thick, with its lowest 57% of atoms held and Si outermost. In rev-vdW-DF2 it had the lowest surface energy of 19 endings of 9 low-index faces that aren't polar, each in its smallest cell, at chemical potentials midway between those of the film's equilibria with its two neighbouring solids. In rev-vdW-DF2's tests of this slab with Cl, CO and an adatom, a finer k-mesh than the energies' moved an energy of adsorption by up to 0.005 eV (0.3%), a wider cell (where the site was the same) by 0.04 eV (2.4%), and more held layers by 0.09 eV (5.5%), where the percentages are of those energies' mean size. Its outer atoms shift off their symmetric places, in patterns that lie within 0.02 eV a cell of one another. The film is taken to be this form of the crystal, though it may grow in another, or be amorphous.", "method": "Plane-wave PAW DFT in our DFT code. rev-vdW-DF2 made the structures and vibrations, from starts that learned potentials proposed, and r²SCAN+rVV10, optB88-vdW and RPBE are single points on those structures. optB88-vdW is close kin to rev-vdW-DF2, so their agreement shows little, and RPBE has no dispersion, so it binds large fragments too weakly. A star marks what is adsorbed. Each fragment is alone in its cell on a clean face, where a film that grows is crowded and rough. Energies are electronic, with no zero-point energy unless they say so. The slab is W24Si60, with its lowest 48 atoms held, in a cell of 1.24 nm² by 22.5 Å, with a dipole correction. Its k-mesh is 2×2 shifted for structures and 3×3 for energies, which are extrapolated from a Gaussian smearing of 0.2 eV. Each energy had a search for lower electronic states. rev-vdW-DF2's also tested for a magnet, and the other methods have spin only where it found one. Wavenumbers are with the slab held still, so by the reduced mass the stretch of a bond to one of its atoms is too low, by up to about half where that atom is much the lighter. Reactants and products are each at their lowest found, and apart, from runs that aren't among those timed here. Atoms count as bonded within 1.22 times the sum of their covalent radii plus 0.1 Å, and hollows of different stacking aren't told apart.", "search": "The learned potential PET-MAD began 18 scans and 40 guesses with the bonds half made, and refined the lowest, which it also tried at 24 other places. Another learned potential climbed from 32 copies of the lowest tops. DFT tried 2 of the lowest paths, and a lower one may exist. Moves between sites and conformers are taken to be faster than the step. One calculator jumped between all these structures, which is the likely cause of any warning on its trajectory's energy.", "known_errors": ["Against 15 barriers of small molecules on Ru, Rh, Ir and NiAl, derived from measurements (three are those of functionals that match molecular beams, one of them RPBE), the mean absolute error was 0.41 eV (46% of the mean size) in rev-vdW-DF2, 0.50 (55%) in r²SCAN+rVV10, 0.35 (39%) in optB88-vdW and 0.16 (18%) in RPBE. On average rev-vdW-DF2 put the 7 from the gas 0.56 eV (77%) too low, the 5 splittings on the surface 0.29 eV (31%) too low and the 3 recombinations 0.28 eV (22%) too high. In rev-vdW-DF2, 29 differences between them of over 0.2 eV (0.87 on average) were 58% off, and 86% had the right sign. So rev-vdW-DF2 missed our pass mark (0.2 eV and 25%, with differences under 50% off and 85% right in sign). RPBE met it. Trends between faces are barely tested. No measured case had a halogen, a precursor or a large ligand, or was on Mo or a silicide.", "No measured case had B, Si, P, a bare cluster or a C–C scission, and the error in an energy of formation grows with each atom.", "A random 162 steps were searched again on PET-MAD alone, about three times as hard and from another seed. In rev-vdW-DF2 its top was over 0.1 eV lower (about 14% of a typical barrier) in 24, and that much higher in 11. Only 10 of the lower ones were converged saddles that lead to the products, and those were at most 0.5 eV lower.", "As a test of the program alone, VASP made r²SCAN+rVV10 single points on the same structures for 1099 steps of smaller fragments without spin. Its barriers differed from our DFT code's by a mean 0.004 eV (0.6% of their mean size), and by at most 0.03."], "outcome": "The top is a saddle that was converged on DFT's forces, with a negative curvature along its mode. DFT relaxations from its two sides gave the structures before and after it. Those could stop at 0.05 eV/Å, so either may be a shelf and no true minimum.", "top_above_the_reactants_eV": {"r²SCAN+rVV10": 1.72, "optB88-vdW": 1.62, "RPBE": 1.69}, "reaction_energy_eV": {"rev-vdW-DF2": 0.24, "r²SCAN+rVV10": 0.39, "optB88-vdW": 0.27, "RPBE": 0.39, "range": "0.15 eV, 47% of their mean size (0.15 eV without RPBE)", "signs": "agree"}, "rates": {"about": "By transition-state theory, at kT/h over the highest in free energy of the top and the two sides, with no tunnelling, diffusion or count of equivalent paths. Where two fragments meet, a constant is per site, and is to be multiplied by both coverages. The adsorbate's atoms vibrate harmonically on a rigid slab, with imaginary modes and those under 50 cm⁻¹ raised to that, which understates the entropy of what is loosely bound.", "°C": [200, 300, 400], "forward": {"rev-vdW-DF2_zero_point_change_to_the_top_eV": -0.05, "rev-vdW-DF2_prefactor_over_the_top_at_300_°C_per_s": "8.3e+12", "log10_rate_constant_per_s": {"rev-vdW-DF2": [-4.1, -1.1, 1.0], "r²SCAN+rVV10": [-5.0, -1.8, 0.4], "optB88-vdW": [-3.9, -0.9, 1.2], "RPBE": [-4.6, -1.5, 0.7], "range": [1.1, 0.9, 0.8], "range_without_RPBE": [1.1, 0.9, 0.8]}}, "backward": {"rev-vdW-DF2_zero_point_change_to_the_top_eV": -0.03, "rev-vdW-DF2_prefactor_over_the_top_at_300_°C_per_s": "1.1e+13", "log10_rate_constant_per_s": {"rev-vdW-DF2": [-1.6, 1.0, 2.9], "r²SCAN+rVV10": [-0.8, 1.7, 3.4], "optB88-vdW": [-1.0, 1.5, 3.3], "RPBE": [-0.4, 2.0, 3.7], "range": [1.2, 1.0, 0.8], "range_without_RPBE": [0.8, 0.7, 0.5]}}}, "in_rev-vdW-DF2": {"apart": {"B2*": "B to 1 Si and 1 W; B to 2 Si and 1 W", "B*": "B to 4 Si and 3 W"}, "along_the_path": {"before": {"eV_against_the_top_on_the_structures_mesh": -1.62, "parting_B1–B2_Å": 1.59, "bonded": "B to 2 Si and 1 W; B to 1 Si and 1 W"}, "top": {"eV_against_the_top_on_the_structures_mesh": 0.0, "parting_B1–B2_Å": 2.33, "bonded": "B to 2 Si and 1 W; B to 4 Si and 1 W"}, "after": {"eV_against_the_top_on_the_structures_mesh": -0.07, "parting_B1–B2_Å": 2.77, "bonded": "B to 2 Si and 1 W; B to 4 Si and 1 W"}}, "at_the_top": {"bonds_to_the_slab_Å": {"B1–Si(s)": [1.89, 1.93], "B1–W(s)": [2.25], "B2–Si(s)": [1.98, 2.01, 2.27, 2.36], "B2–W(s)": [2.39]}, "bader_charge_e": -2.54, "bader_charges_e": {"B1": -1.31, "B2": -1.23}, "work_function_eV": {"clean": 4.63, "with_it": 4.62}, "d_band_centre_of_the_bonded_atoms_when_clean_eV": -0.31, "largest_move_of_a_slab_atom_Å": 1.26, "wavenumbers_cm-1": "54i 286 356 406 704 819", "structure_Å": "B1 0.00 0.00 0.58; B2 -1.30 -1.91 0.29; W(s) -1.38 -0.04 -1.20; Si(s) 0.70 -1.74 0.37; Si(s) 0.09 1.89 0.19; Si(s) -0.55 -2.43 -1.79; Si(s) -2.22 -3.94 -0.48; Si(s) -3.23 -1.51 0.11"}}, "doubts": ["Some of these results are doubtful; see the notes after them."], "notes_on_the_results": {"doubts": ["B* has an atom of B sunk below the slab's outer ones, and lies 0.58 eV in rev-vdW-DF2 under its lowest pose without that. Sites under a face weren't sought, so another face's or fragment's may have been missed.", "The top moves distant atoms of the slab by up to 0.46 Å, so its energy may include a change of the face itself."]}, "run_times": ["a search for a fragment's poses with the learned potential PET-MAD (86 atoms): 178 s on 16 vCPUs (Intel Xeon).", "a search for a step's saddles with the learned potential PET-MAD (86 atoms): 1,348 s on 16 vCPUs (AMD EPYC).", "rev-vdW-DF2 search for a saddle and its ends in our DFT code, with the learned potential PET-MAD choosing the steps, 2 runs (86 atoms): 536 to 703 s each on 16 vCPUs (Intel Xeon).", "rev-vdW-DF2 relaxation of a slab in our DFT code (84 atoms): 26 s on 16 vCPUs (AMD EPYC).", "rev-vdW-DF2 single point on a slab in our DFT code, with a search for lower electronic states, 3 runs (84 to 86 atoms): 18 to 300 s each on 16 vCPUs (AMD EPYC).", "r²SCAN+rVV10 single point on a slab in our DFT code, with a search for lower electronic states, 2 runs (84 to 86 atoms): 68 to 185 s each on 16 vCPUs (AMD EPYC).", "optB88-vdW single point on a slab in our DFT code, with a search for lower electronic states, 2 runs (84 to 86 atoms): 23 to 30 s each on 16 vCPUs (AMD EPYC).", "RPBE single point on a slab in our DFT code, with a search for lower electronic states, 2 runs (84 to 86 atoms): 18 to 49 s each on 16 vCPUs (AMD EPYC, Intel Xeon).", "searches for saddles and their ends with a learned potential, and not DFT (86 atoms): 7 s on one shared H100.", "rev-vdW-DF2 force constants of an adsorbate by finite differences in our DFT code (86 atoms): 153 s on 16 vCPUs (AMD EPYC)."]}